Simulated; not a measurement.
{"formula": "La8PTe4S3", "space_group": "R-3m", "property": "optical response and colour of a metal", "method": {"name": "r²SCAN+rVV10", "program": "dft", "known_error": "In our tests on 21 metals, its reflectance near 633 nm missed the measured one by 4 percentage points in the median, but by 19 to 28 in copper, TiN and AuAl₂, and in an earlier test by 38 in VN."}, "notes": ["The spectrum is that of independent particles, without local fields or spin–orbit coupling. The free electrons' damping isn't calculated, but taken as 0.1 eV. The transitions between bands are smeared by 0.1 eV, and their lifetimes, which would smooth peaks and dips, are left out.", "A reflectance is a flat surface's at normal incidence, and the colour is that of its mirror reflection in daylight. They and ε are means over polarisations. The film is free-standing and has that mean ε, and the sunlight is AM1.5G. The sphere is far smaller than the wavelength, and a value for a range is a mean over photon energy. The dip is the lowest clear local minimum from 390 to 750 nm, and its place is only rough.", "r²SCAN+rVV10 misplaces the f levels of La, so the transitions from or to them are unreliable.", "The lowest plasmon is taken as the first energy at which ε₁ rises through zero with an ε₂ under 2, or under 5 if that zero is sharp. The strongest peak of energy loss can lie far higher."], "structure": {"cell": {"a": 8.639, "c": 21.993}, "sites": [["La", "6c", 0, 0, 0.2628], ["La", "18h", 0.1657, 0.8343, 0.0707], ["P", "3a", 0, 0, 0], ["Te", "3b", 0, 0, 0.5], ["Te", "9d", 0.5, 0, 0.5], ["S", "9e", 0.5, 0, 0]], "relaxed_in": "r²SCAN+rVV10", "starting_structure": "a calculated one from the Alexandria database"}, "values": {"unscreened_plasma_energy_of_free_electrons_eV": 2.4, "least_unscreened_plasma_energy_over_polarisations_eV": 1.54, "polarisation_of_plasmon_and_onset": "across c", "lowest_plasmon_eV": 1.93, "interband_onset_eV": null, "width_of_clear_window_above_plasmon_eV": 0.0, "reflectance_percent": {"450 nm": 21, "550 nm": 15, "633 nm": 19, "650 nm": 25}, "permittivity_at_633_nm": {"ε1": 0.43, "ε2": 2.6}, "dip_in_reflectance": {"wavelength_nm": 590, "reflectance_percent": 12}, "interband_ε2": {"0.5 eV": 87, "0.75 eV": 30, "1 eV": 24, "1.25 eV": 14, "1.5 eV": 5.8, "2 eV": 2.4, "3 eV": 4.9, "5 eV": 7.7}, "colour_CIELAB": {"L*": 47, "a*": 4, "b*": -11, "C*": 11}, "sunlight_absorbed_by_an_opaque_piece_percent": 54, "daylight_through_a_10_nm_film_percent": 74, "width_of_hyperbolic_range_eV": 0.23, "absorption_of_a_small_sphere_in_water_um2_per_um3": {"400 to 700 nm": 16, "700 to 1350 nm": 18}, "mean_interband_ε2_from_800_to_2500_nm": 29}, "ground_state": {"method": "r²SCAN+rVV10", "program": "dft", "energy_above_hull_meV_per_atom": 0, "magnetic_order": "none"}, "notes_on_the_results": {"notes": ["The free electrons' plasma energy is 2.40 eV (2.7 across c and 1.5 along c). The plasmon is given for light polarised across c, where the crystal conducts best. That polarisation's ε₁ first rises through zero at 0.28 eV, but with an ε₂ of 45 that is too damped to count as a plasmon. The lowest zero that is sharp, or has little loss, is the plasmon at 1.93 eV. By axis, the lowest plasmons are: 1.93 eV (a zero at 0.28 eV is too damped) across c and none under 8 eV (a zero at 0.26 eV is too damped) along c.", "Up to 8 eV, the mean ε₂ of the transitions between bands has local peaks of 92 at 0.5 eV and 8.3 at 5.3 eV. For light polarised across c, the ε₂ of the transitions between bands is already over 1 at 0.3 eV, the lowest energy that is looked at, so no onset is given. It is over 1 at the plasmon, so no clear window, in which it would stay under 1, opens there.", "At 633 nm, depending on the polarisation, it reflects 16% across c and 23% along c, a contrast of 7 points.", "Between 0.5 and 5 eV, a small sphere of it in water absorbs with its most prominent peak at 1.69 eV, where its cross-section for each volume is 53 μm² per μm³ and ε is −3.0 + 2.6i for the polarisation that absorbs most. The sphere's plasmon needs ε₁ near −3.5 and a small ε₂.", "From 0.71 eV to 0.94 eV the crystal is hyperbolic: ε₁ is negative for one polarisation and positive for another, and in both larger in size than ε₂. The loss matters least at 0.87 eV, where ε is −34 + 22i across c and 35 + 22i along c. Its lower end is set by the negative ε₁, and just beyond it ε is −57 + 58i across c. Its upper end is set by the positive ε₁, and just beyond it ε is 33 + 35i along c."]}, "run_times": {"this_property": ["r²SCAN+rVV10 single point with independent-particle optics (16 atoms, 5×5×5 k-mesh, 312 bands, k·p interpolation between the k-points): 79 s on 16 vCPUs (AMD EPYC)."]}}